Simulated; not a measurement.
{"formula": "Mn3Sn(PO4)4", "space_group": "Pm", "property": "refractive index and optical absorption", "method": {"name": "r²SCAN+U by independent particles, moved to HSE06's gap, without excitons, local fields, phonons or spin–orbit coupling", "program": "dft", "known_error": "We have no test on magnets, and in our tests on 54 other crystals with direct gaps over 1.2 eV, it missed the refractive index measured below the gap by 3% on average."}, "notes": ["HSE06 can hold up moments and open a false gap in a compound that is really a metal, as many with one d electron or a mixed valence are.", "The onsets share the error of HSE06's gap. In our tests on 44 magnetic insulators of 3d metals, HSE06 missed the measured gap, mostly an edge of absorption, by 0.7 eV on average, and was usually too wide.", "The remaining notes are on the crystal's structure and ground state.", "In our tests on oxides, the gap in r²SCAN with a U missed measured ones by 0.5 eV on average, and was about as often too wide as too narrow.", "r²SCAN+U can choose the wrong magnetic order, or give one to a crystal that really has none."], "caution": "Some of these results are doubtful; see the notes after them.", "structure": {"cell": {"a": 4.889, "b": 5.968, "c": 9.845, "beta": 90.61}, "sites": [["Mn", "1a", 0, 0, 0], ["Mn", "1a", 0.3525, 0, 0.495], ["Mn", "1b", 0.5084, 0.5, 0.9325], ["Sn", "1b", 0.8579, 0.5, 0.4332], ["P", "1a", 0.5204, 0, 0.8175], ["P", "1a", 0.821, 0, 0.2998], ["P", "1b", 0.0291, 0.5, 0.1145], ["P", "1b", 0.2946, 0.5, 0.624], ["O", "1a", 0.1235, 0, 0.3243], ["O", "1a", 0.2104, 0, 0.8425], ["O", "1a", 0.5709, 0, 0.667], ["O", "1a", 0.754, 0, 0.1483], ["O", "1b", 0.0932, 0.5, 0.2687], ["O", "1b", 0.2672, 0.5, 0.7767], ["O", "1b", 0.598, 0.5, 0.5888], ["O", "1b", 0.718, 0.5, 0.0956], ["O", "2c", 0.1679, 0.2973, 0.0471], ["O", "2c", 0.1382, 0.3027, 0.5527], ["O", "2c", 0.6639, 0.2023, 0.8884], ["O", "2c", 0.6756, 0.204, 0.3714]], "relaxed_in": "r²SCAN+U (U = 1.7 eV on Mn)", "starting_structure": "a calculated one from the Materials Project"}, "values": {"refractive_index_at_long_wavelengths": 1.98, "electronic_permittivity": 3.93, "refractive_index_at_589_nm": 1.71, "refractive_index_at_589_nm_by_polarisation": {"nearly perpendicular to the ab plane": 1.39, "at 10° from a": 1.8, "along b": 1.89}, "birefringence_at_long_wavelengths": 0.341, "birefringence_at_589_nm": 0.5, "abbe_number": null, "onset_of_direct_absorption_at_1_per_μm_eV": 1.47, "onset_above_band_gap_eV": 0.37, "onset_of_direct_absorption_at_10_per_μm_eV": 1.47, "direct_absorption_at_589_nm_per_μm": 0, "efficiency_of_an_ideal_solar_cell_0.5_μm_thick_by_direct_absorption_percent": 15.3}, "ground_state": {"method": "r²SCAN+U", "program": "dft", "energy_above_hull_meV_per_atom": 30, "magnetic_order": "antiferromagnetic"}, "notes_on_the_results": {"notes": ["Every transition is moved up by 0.93 eV, which makes the least direct gap 1.47 eV, as in HSE06. The band gap in HSE06 is 1.10 eV, and without phonons nothing is absorbed between the two.", "The transition across r²SCAN+U's least direct gap is weak: its Kane energy 2|p|²/m is 0.03 eV, as a mean over polarisations. No transition at that point up to 3.0 eV higher has a mean Kane energy of 1 eV. But absorption is strong just above that gap, so the transition across the least direct gap doesn't describe the edge.", "Some polarisation reaches 1 per μm at 1.47 eV, and each has done so by 1.76 eV. But they don't all reach it at once until 2.83 eV.", "Up to 8 eV, the mean ε₂, smoothed by 0.1 eV, has 5 peaks, of which the lowest in energy and the most prominent are 5.2 at 1.5 eV, 0.90 at 3.4 eV, 1.1 at 4.0 eV and 1.8 at 6.8 eV.", "The mean index rises by 0.3930 from 656 to 486 nm, for an Abbe number of 1.8, which doesn't count, since the crystal absorbs at or near those wavelengths.", "Sunlight (AM1.5G) offers 44.2 mA/cm² above the band gap of 1.10 eV, of which a film 500 nm thick on a mirror, with no reflection at its front, absorbs 21.1 by direct transitions. With only the radiative loss of a perfect absorber with that gap, a film's efficiency would be 15.3%. With so indirect a gap a real film also absorbs with a phonon's help, as silicon does, and could be far more efficient. That is as uncertain as the absorption near the edge.", "The shift exceeds the gap that it corrects, so the strength of the absorption near the edge is uncertain. Where that absorption is strong, the index is uncertain too, even at long wavelengths. In a magnet one shift for all transitions is crude, and those within an ion's own shell, which colour many such crystals, are missing."]}, "run_times": {"this_property": ["HSE06 single point with band energies (48 atoms, 18 k-points, bands at 6 k-points, spin-polarised): 95 s on 32 vCPUs (AMD EPYC).", "r²SCAN+U single point with independent-particle optics (48 atoms, 64 k-points, 335 bands, k·p interpolation between the k-points, spin-polarised): 4.1 min on 16 vCPUs (AMD EPYC).", "r²SCAN+U single point with independent-particle optics (48 atoms, 64 k-points, 1 k-point for the optics, 90 empty bands, spin-polarised): 1.8 min on 16 vCPUs (AMD EPYC).", "Together these used 2.4 vCPU-hours."]}}